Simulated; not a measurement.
{"formula": "C2H4NaO6P", "space_group": "P2/c", "property": "Bader charges", "method": {"name": "r²SCAN+rVV10, with Bader's analysis of the density", "program": "our DFT code", "known_error": "In our tests on over 100 crystals, our DFT code's and VASP's mean charges of an element differed by 0.01 e in the median, and by about 0.3 e at most, in perchlorates, where our DFT code's match a calculation with all the electrons."}, "notes": ["Sites are numbered by element in the order of the structure's list, and are given only where an element's atoms differ by 0.05 e or more.", "A Bader charge is not an oxidation state: in a salt it's usually smaller, and in an alloy it also counts how the atoms share the space.", "Our own script averages the atoms' charges, and gives any maximum of the density on a bond between two like atoms of a non-metal or metalloid to those atoms.", "The remaining notes are on the crystal's structure and ground state.", "The gap in r²SCAN+rVV10 is typically 20 to 30% too narrow, by our tests."], "structure": {"cell": {"a": 9.744, "b": 5.246, "c": 14.441, "beta": 130.31}, "sites": [["Na", "2a", 0, 0, 0], ["Na", "2f", 0.5, 0.3064, 0.25], ["H", "4g", 0.1062, 0.4783, 0.4555], ["H", "4g", 0.2436, 0.0966, 0.747], ["H", "4g", 0.2545, 0.3071, 0.8478], ["H", "4g", 0.4366, 0.2036, 0.4293], ["C", "4g", 0.1464, 0.4753, 0.68], ["C", "4g", 0.2746, 0.2916, 0.7815], ["P", "4g", 0.3817, 0.1853, 0.5558], ["O", "4g", 0.0187, 0.3844, 0.8927], ["O", "4g", 0.1896, 0.3168, 0.1677], ["O", "4g", 0.222, 0.2675, 0.5427], ["O", "4g", 0.348, 0.2687, 0.4388], ["O", "4g", 0.4343, 0.0906, 0.0866], ["O", "4g", 0.4537, 0.3571, 0.8347]], "relaxed_in": "r²SCAN+rVV10", "starting_structure": "a measured one from the Crystallography Open Database"}, "values": {"mean_charges_e": {"Na": 0.9, "H": 0.38, "C": 1.09, "P": 3.87, "O": -1.42}, "charges_of_unlike_sites_e": {"H1": 0.66, "H2": 0.09, "H3": 0.11, "H4": 0.67, "C1": 1.71, "C2": 0.48, "O1": -1.25, "O2": -1.28, "O3": -1.55, "O4": -1.48, "O5": -1.55, "O6": -1.39}, "mean_basin_volumes_Å3": {"Na": 8.6, "H": 3.5, "C": 5.9, "P": 2.9, "O": 16.3}}, "ground_state": {"method": "r²SCAN+rVV10", "program": "our DFT code", "energy_above_hull_meV_per_atom": 97, "magnetic_order": "none"}, "notes_on_the_results": {"notes": ["The basins leave out 4% of the cell, where the density is under 0.001 electrons per bohr³."]}, "run_times": {"this_property": ["Our DFT code, r²SCAN+rVV10 single point with Bader charges (56 atoms, 72 k-points): 37 s on 16 vCPUs (AMD EPYC)."]}}